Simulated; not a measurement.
{"formula": "Si3P4", "space_group": "P-43m", "property": "point defect", "of": {"defect": "B on Si's site"}, "method": {"name": "r²SCAN supercell at one k-point, searched from several starting structures in PBEsol, corrected for its size, and set against HSE06's band edges", "program": "VASP 6.6.1, with our DFT code for the band edges and the permittivity, and pydefect 0.10.1 for the correction", "known_error": "Twenty-four acceptors' levels were 0.26 eV from measured ones on average, and mostly too deep; formation energies were 0.5 eV off for Schottky and Frenkel pairs, nearly all in halides, and a like calculation of neutral oxygen vacancies was 0.8 eV off."}, "notes": ["Charges from +1 to −1 were calculated, in a supercell of 56 atoms whose images lie 10.2 Å apart. There, at one mean-value k-point, away from Γ, VASP relaxed eight defect structures with PBEsol, and then, with r²SCAN, the best at each charge that the defect held. A relaxation stops, often at its first step in the second functional, once it is predicted to gain under 4 meV more in the first or 8 meV in the second, and that gain is counted. One that runs out of steps may have up to 50 meV left. The size correction (after Kumagai and Oba) uses a static permittivity of 13.1.", "Only the nearest neighbours are listed, so longer bonds may be left out."], "caution": "Some of these results are doubtful; see the notes after them.", "structure": {"cell": {"a": 5.083}, "sites": [["Si", "3c", 0, 0.5, 0.5], ["P", "4e", 0.2274, 0.2274, 0.2274]], "relaxed_in": "r²SCAN", "starting_structure": "a calculated one from the Alexandria database"}, "values": {"host_band_gap_eV": 1.02, "stable_charges": [0, -1], "further_charges_may_be_stable": true, "transition_levels": [{"charges": "0/-1", "above_valence_band_eV": null, "below_conduction_band_eV": null}], "formation_energy_with_fermi_level_at_valence_band_top_eV": {"0": null, "-1": 2.31}, "formation_energy_with_fermi_level_in_mid_gap_eV": 1.8, "growth_for_these_energies": {"favours_the_defect": "most", "chemical_potentials_from_elements_at_0_K_eV": {"B": -0.86, "Si": -0.25}, "in_equilibrium_with": ["the phases into which the crystal would decompose, in its place", "solid SiP from the Materials Project", "solid BP from the Materials Project"]}, "unpaired_electrons": {"0": 1, "-1": 0}}, "ground_state": {"method": "r²SCAN", "program": "our DFT code", "energy_above_hull_meV_per_atom": 31, "magnetic_order": "none"}, "notes_on_the_results": {"notes": ["Aligned by the mean electrostatic potential, HSE06's valence-band top lies 0.31 eV below r²SCAN's, and its conduction-band bottom 0.08 eV above r²SCAN's, whose gap is 0.63 eV with the supercell's settings. Unless it is said below, a deep level stays put while those edges move, so its depth changes by that edge's shift.", "At a charge of 0 the hole has a wide orbital made of the band's own states, so that hole's energy is counted from the valence-band top, and moves with it from r²SCAN to HSE06. It isn't clear whether one of its orbitals shifts with a band edge from r²SCAN to HSE06, which leaves its acceptor level (between 0.14 and 0.45 eV above the valence-band top) unsettled.", "At a charge of −1, it has 4 P at 2.05 Å, where Si had 4 P at 2.27 Å. At a charge of 0, with one unpaired electron and 41% of the atoms' spin on one P, it has 4 P at 2.04 Å, where Si had 4 P at 2.27 Å.", "These energies put the crystal 31 meV per atom above its competing phases of other formulas, so it is taken as level with them, which narrows the chemical potentials' range or fixes them.", "These numbers aren't settled, and are only for information. With the Fermi level at the valence-band top, the formation energy came out at 2.17 eV at a charge of 0. Counted from the valence-band top, the runs put the level (0/−1) at 0.14 eV.", "The remaining notes are on the crystal's structure and ground state.", "At its size, the gap in r²SCAN is typically 20 to 40% too narrow, by our tests, and can be under half the real one."]}, "run_times": {"this_property": ["Our DFT code, r²SCAN single point (7 atoms, 5×5×5 k-mesh): 3 s on 4 vCPUs (Intel Xeon 6975P-C).", "Our DFT code, HSE06 single point with band energies (7 atoms, 108 k-points, bands at 2 k-points): 15 s on 16 vCPUs (AMD EPYC).", "Our DFT code, r²SCAN single point with band energies (7 atoms, 128 k-points, bands at 4 k-points): 4 s on 4 vCPUs (AMD EPYC).", "Our DFT code, r²SCAN DFPT Γ-point phonons, permittivity and Born charges with their ground state (7 atoms, 500 k-points, 14×14×14 k-mesh for the density and further k-points of its own for the field's response): 45 s on 16 vCPUs (AMD EPYC).", "pydefect, finite-size charge corrections, 7 runs: 2 s each on 4 vCPUs, summing to 14 s.", "Its runs, timed or not, include those on the perfect crystal, and any on an element, but not those behind its hull of competing phases."]}}